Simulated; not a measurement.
{"formula": "MnFe3", "space_group": "Pmm2", "property": "relaxed structure and formation energy", "method": {"name": "r²SCAN", "program": "dft", "known_error": "On magnetic metals in our tests, it missed measured formation enthalpies by 0.08 eV per atom and volumes by 2% on average. Its competing phases and elements may have used any of our builds. Put on one zero, their energies agreed within 0.13 meV per atom in nine of ten, but about one magnetic run in fifty ended in another state."}, "notes": ["A learned potential took the relaxation's first steps, and DFT finished it. No distortion of lower symmetry was looked for, except any that an order of spins or orbitals brings, so the crystal may be unstable against one.", "The hull is built from a list of measured and predicted phases of these elements, in the same method. Most of those were relaxed by a learned potential and then loosely by DFT, which in a few left the potential's cell as it was.", "In our tests the cohesive energies of 22 transition metals missed by 0.4 eV per atom on average, and a compound carries its elements' errors in proportion.", "The states at the Fermi level are averaged over about 0.1 eV.", "A label such as Fe1 counts that element's sites, in the structure's order.", "The formation energy is relative to antiferromagnetic δ-Mn (lower in r²SCAN than its usual form) and ferromagnetic bcc Fe.", "r²SCAN puts the magnetic metals Cr, Fe and Co too low in energy beside many of their compounds, so one that has been made can seem unstable, most of all where that element is among its competing phases. In our tests, the formation energies of CoSb, Co₂P, Zr₂Co, HfCo₂, FeGe, FeSi and Cr₃Si lay about 0.1 to 0.2 eV per atom above measured ones, but those of Pt's alloys with Cr or Fe (CrPt₃, FePt, FePt₃ and Fe₃Pt) lay about as far below.", "r²SCAN can give a metal moments that are too large, or that the real one lacks, and can choose the wrong order."], "structure": {"cell": {"a": 2.486, "b": 4.298, "c": 4.8}, "sites": [["Mn", "1a", 0, 0, 0], ["Fe", "1b", 0, 0.5, 0.2862], ["Fe", "1c", 0.5, 0, 0.5094], ["Fe", "1d", 0.5, 0.5, 0.7824]], "relaxed_in": "r²SCAN", "before_relaxation": {"source": "a calculated one from the Alexandria database", "space_group": "Pmm2", "cell": {"a": 2.464, "b": 3.956, "c": 4.325}, "sites": [["Mn", "1a", 0, 0, 0], ["Fe", "1b", 0, 0.5, 0.3336], ["Fe", "1c", 0.5, 0, 0.4974], ["Fe", "1d", 0.5, 0.5, 0.8288]]}}, "values": {"formation_energy_eV_per_atom": 0.16, "energy_above_hull_meV_per_atom": 160, "cohesive_energy_eV_per_atom": 4.15, "band_gap_eV": 0.0, "states_at_fermi_level_per_eV_per_atom": 0.64, "unenhanced_sommerfeld_coefficient_mJ_per_K2_per_mol_of_atoms": 1.51, "density_g_per_cm3": 7.2, "volume_Å3_per_atom": 12.82, "magnetic_order": "ferromagnetic", "kind_of_order_is_decided_in_this_method": true, "net_moment_μB_per_formula_unit": 12.12, "dimensions_of_bonding": 3, "is_polar": true, "nearest_neighbours_Å": {"Fe–Fe": 2.49, "Mn–Mn": 2.49}, "neighbours": {"Mn": "2 Mn at 2.49 Å and 10 Fe at 2.55 to 2.74 Å [anticuboctahedron]", "Fe1": "10 Fe at 2.49 to 2.72 Å and 2 Mn at 2.55 Å [anticuboctahedron]", "Fe2": "8 Fe (2 at 2.49, 2 at 2.52 and 4 at 2.70 Å) and 4 Mn (2 at 2.66 and 2 at 2.74 Å) [anticuboctahedron]", "Fe3": "8 Fe at 2.49 to 2.72 Å and 4 Mn at 2.69 Å [anticuboctahedron]"}, "lowest_mixture_of_other_formulas": [{"formula": "Fe", "share_of_atoms": 0.75}, {"formula": "Mn", "share_of_atoms": 0.25}], "energy_above_that_mixture_meV_per_atom": 160}, "notes_on_the_results": {"notes": ["Another structure of this formula, one from the Materials Project in space group P4/mmm, lies 81 meV per atom below the crystal. That structure has a formation energy of 0.080 eV per atom and 12.1 Å³ per atom, and is listed with 4 atoms in its primitive cell. On its own mesh of k-points, that structure's gap is zero in r²SCAN."]}, "run_times": {"relaxation_and_ground_state": ["The learned potential PET-OMat, first guess at the structure, which DFT may not use (4 atoms): 11 s on 4 vCPUs (AMD EPYC).", "r²SCAN single point, 43 runs (spin-polarised): from 8 s (4 atoms, 224 k-points) to 49 s (8 atoms, 336 k-points, light settings) on 4 vCPUs (AMD EPYC), summing to 13 min.", "r²SCAN single point, 3 runs (8 atoms, spin-polarised): from 12 s (7×7×7 k-mesh, light settings) to 24 s (1,980 k-points) on 16 vCPUs (AMD EPYC), summing to 51 s.", "r²SCAN relaxation, 7 runs (spin-polarised): from 9 s (4 atoms, 756 k-points, 5 steps) to 95 s (8 atoms, 392 k-points, 21 steps) on 16 vCPUs (AMD EPYC), summing to 3.5 min.", "r²SCAN single point with band energies (4 atoms, 3,960 k-points, bands at 630 k-points, spin-polarised): 28 s on 16 vCPUs (AMD EPYC).", "Together these used 2.1 vCPU-hours."]}}